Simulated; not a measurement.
{"formula": "Ag4SiO4", "space_group": "P4_2/n", "property": "point defect", "of": {"defect": "interstitial Si"}, "method": {"name": "r²SCAN supercell at one k-point, searched from several starting structures in PBEsol, corrected for its size, and set against HSE06's band edges", "program": "VASP 6.6.1, with our DFT code for the band edges and the permittivity, and pydefect 0.10.1 for the correction", "known_error": "This sort of defect wasn't checked systematically, but donors' levels deeper than 0.1 eV were 0.4 eV from measured ones on average, and anion vacancies' 0.6 eV; formation energies were 0.5 eV off for Schottky and Frenkel pairs, nearly all in halides, and a like calculation of neutral oxygen vacancies was 0.8 eV off."}, "notes": ["Charges from +4 to 0 were calculated, in a supercell of 72 atoms whose images lie 10.5 Å apart. There, at one mean-value k-point, away from Γ, VASP relaxed 19 defect structures with PBEsol, and then, with r²SCAN, the best at each charge that the defect held. A relaxation stops, often at its first step in the second functional, once it is predicted to gain under 4 meV more in the first or 8 meV in the second, and that gain is counted. One that runs out of steps may have up to 50 meV left. The size correction (after Kumagai and Oba) uses a static permittivity of 8.6 to 9.1 by axis.", "The remaining notes are on the crystal's structure and ground state.", "r²SCAN puts Cu's and Ag's filled d levels too high, so such a compound's gap is typically 0.8 to 1.5 eV too narrow, and can close."], "caution": "Some of these results are doubtful; see the notes after them.", "values": {"host_band_gap_eV": 1.85, "stable_charges": [4, 3, 2, 0], "further_charges_may_be_stable": true, "transition_levels": [{"charges": "+4/+3", "above_valence_band_eV": 0.33, "below_conduction_band_eV": 1.52}, {"charges": "+3/+2", "above_valence_band_eV": 0.54, "below_conduction_band_eV": 1.31}, {"charges": "+2/0", "above_valence_band_eV": null, "below_conduction_band_eV": null}], "formation_energy_with_fermi_level_at_valence_band_top_eV": {"+4": 4.39, "+3": 4.72, "+2": 5.26, "+1": 6.91, "0": 7.86}, "formation_energy_with_fermi_level_in_mid_gap_eV": 7.11, "growth_for_these_energies": {"chemical_potentials_from_elements_at_0_K_eV": {"Si": -8.22}, "in_equilibrium_with": ["solid SiO₂ from the Materials Project", "solid Ag₃O from the Materials Project"]}, "unpaired_electrons": {"+4": 0, "+3": 1, "+2": 0, "0": 0}, "capture_of_a_carrier": {"charge_before": 0, "captures": "hole", "zero_phonon_line_eV": 0.95, "relaxation_energy_eV": 0.28, "mean_phonon_energy_meV": 47, "huang_rhys_factor": null, "classical_barrier_to_nonradiative_capture_eV": 0.4, "emission_peak_if_radiative_eV": 0.67, "emission_width_at_300_K_eV": 0.32}}, "structure": {"origin_choice": 2, "cell": {"a": 7.415, "c": 4.758}, "sites": [["Ag", "8g", 0.0733, 0.6389, 0.208], ["Si", "2a", 0.25, 0.25, 0.25], ["O", "8g", 0.0794, 0.1871, 0.0549]], "relaxed_in": "r²SCAN", "starting_structure": "a measured one from the Crystallography Open Database"}, "ground_state": {"method": "r²SCAN", "program": "our DFT code", "energy_above_hull_meV_per_atom": 0, "magnetic_order": "none"}, "notes_on_the_results": {"notes": ["Aligned by the mean electrostatic potential, HSE06's valence-band top lies 0.68 eV below r²SCAN's, and its conduction-band bottom 0.20 eV above r²SCAN's, whose gap is 0.97 eV with the supercell's settings. Unless it is said below, a deep level stays put while those edges move, so its depth changes by that edge's shift.", "It isn't clear whether one of its orbitals shifts with a band edge from r²SCAN to HSE06, which leaves its donor level unsettled.", "At a charge of +2, it has 3 O at 1.61 to 1.72 Å, and one O atom has moved 1.5 Å towards it. At a charge of +3, with one unpaired electron, it has 4 O at 1.64 Å, and 4 Ag atoms have moved 0.8 Å away from it. At a charge of +4, it has 4 O at 1.64 Å, and 4 Ag atoms have moved 0.8 Å away from it. At a charge of 0, it has 2 O at 1.66 to 1.68 Å, and one Ag atom has moved 1.0 Å away from it.", "By these energies the crystal can't form from O₂ at 1000 K and 1 bar (−1.10 eV for O), so the growth that needs the least of that gas is taken, whether or not it is the best. From its element at 0 K, whatever else that would form, it costs 8.23 eV less.", "At a charge of 0 the defect can capture a hole from the valence-band top, which frees 0.95 eV. The atoms then move, by 3.4 amu^½ Å in mass-weighted distance, and give 0.28 eV to phonons, so the emission peaks at 0.67 eV. Of that relaxation, 0.11 eV is the correction for the cell's size, mostly for the ions' polarisation beyond it. The motion and its forces are only those within the cell. By the forces that set off that motion, the phonons' mean energy is 47 meV, and so the Huang–Rhys factor is 6.1. That makes the band 0.27 eV wide at half its height in the cold, and 0.32 eV at 300 K. The two states' parabolas cross 0.40 eV up, which is the classical barrier to capture without light. Any error in HSE06's gap passes into these energies. This capture is at the level (+1/0), 0.95 eV above the valence-band top and 0.89 eV below the conduction-band bottom. That isn't among the levels above, since the state at a charge of +1 misses being stable by 0.35 eV where it comes nearest. In that state, with one unpaired electron, it has 2 O at 1.66 Å, and one Ag atom has moved 1.0 Å away from it. Stiff modes rule the phonons' mean energy, and far softer ones the atoms' motion, so that Huang–Rhys factor can't be trusted. In our tests in GaN, this method's emission peaks were 0.15 to 0.9 eV too low.", "No run was made at a negative charge, since the search stops where PBEsol shows no level of the defect's own for more electrons, so such a state isn't ruled out.", "These numbers aren't settled, and are only for information. Counted from the valence-band top, the runs put the level (+2/0) at 1.30 eV.", "The size correction reaches 3.1 eV, so the energy at a charge of +4 and +3 is less sure. The level (+4/+3) lies inside r²SCAN's own valence band, and would leave the gap if it moved with that edge to HSE06's. The level (+3/+2) lies inside r²SCAN's own valence band, and would leave the gap if it moved with that edge to HSE06's. The charge +3 is stable by only 0.11 eV, which is within this method's error, so it may not be stable at all. Each charge's spin was chosen at a k-point that splits degenerate levels, and in PBEsol unless another came close there, so a higher one may be the true one. Only its likeliest places were calculated, so a lower one may have been missed. Only the nearest neighbours are listed, so longer bonds may be left out."]}, "run_times": {"this_property": ["Our DFT code, r²SCAN single point (18 atoms, 45 k-points): 9 s on 4 vCPUs (AMD EPYC).", "Our DFT code, HSE06 single point with band energies (18 atoms, 54 k-points, bands at 2 k-points): 82 s on 16 vCPUs (AMD EPYC).", "Our DFT code, r²SCAN single point with band energies (18 atoms, 64 k-points, bands at 4 k-points): 10 s on 4 vCPUs (AMD EPYC).", "Our DFT code, r²SCAN DFPT Γ-point phonons, permittivity and Born charges with their ground state (18 atoms, 90 k-points, further k-points of its own for the field's response): 4.6 min on 4 vCPUs (Intel Xeon 6975P-C).", "pydefect, finite-size charge corrections, 20 runs: 2 to 4 s each on 4 vCPUs, summing to 48 s.", "Its runs, timed or not, include those on the perfect crystal, and any on an element, but not those behind its hull of competing phases."]}}